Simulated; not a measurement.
{"material": "amorphous Sb₈Ge₅S₅₀Te₃₇", "nominal_atomic_percent": {"Ge": 5.0, "S": 50.0, "Sb": 8.0, "Te": 37.0}, "how_its_cells_were_made": "A learned potential (a NEP) cooled 6 melts of about 100 atoms (starting temperature 1200 K) at 0.7 K/ps, under 0.3 GPa, and another, PET-MAD, annealed them. VASP, in r²SCAN+rVV10 without spin, then relaxed each glass's atoms and volume at 0 K. The melts were cooled under a load, which was chosen to bring six trial glasses near their measured densities. So fast a quench leaves more disorder than a real glass has, and the composition may really crystallise or unmix.", "cell": "Number 2 of 6. One cell's values scatter about the glass's.", "atoms_in_the_cell": {"Ge": 5, "S": 50, "Sb": 8, "Te": 37}, "structure": {"method": "A learned potential's quench, last relaxed in r²SCAN+rVV10 by our DFT code.", "cubic_cell_side_angstrom": 14.461, "positions_angstrom": {"Ge": [[3.72, 5.5, 3.6], [7.66, 2.56, 6.57], [9.29, 8.77, 12.72], [8.45, 2.72, 0.96], [13.51, 7.25, 11.92]], "S": [[8.8, 6.7, 3.73], [7.51, 8.9, 14.03], [1.21, 6.99, 11.5], [4.65, 0.99, 8.35], [6.5, 4.01, 7.8], [0.97, 3.89, 13.66], [7.29, 8.07, 6.87], [4.16, 4.34, 13.0], [0.92, 7.07, 7.84], [13.7, 7.91, 7.14], [3.42, 3.29, 3.28], [11.22, 0.83, 13.07], [5.4, 5.68, 4.93], [9.24, 3.43, 5.33], [8.29, 1.03, 8.07], [2.87, 10.02, 11.9], [10.88, 9.9, 13.82], [9.83, 4.47, 0.93], [6.53, 3.25, 1.96], [7.94, 2.4, 13.24], [13.19, 6.83, 14.13], [7.49, 12.05, 4.9], [0.17, 11.61, 6.61], [7.29, 14.21, 11.04], [6.73, 5.84, 10.79], [4.03, 6.28, 1.53], [10.28, 12.31, 10.97], [3.17, 5.18, 9.29], [2.77, 0.66, 5.31], [4.16, 13.45, 11.2], [8.98, 9.34, 10.62], [12.56, 5.91, 10.5], [4.4, 10.52, 9.07], [12.56, 2.56, 5.79], [14.2, 10.53, 11.82], [12.7, 9.23, 11.21], [1.03, 10.78, 0.85], [9.25, 0.91, 2.06], [6.76, 12.18, 3.0], [2.5, 10.44, 9.92], [9.92, 6.62, 12.65], [9.6, 3.74, 10.16], [13.75, 2.99, 14.27], [4.44, 7.58, 12.99], [5.22, 11.37, 14.08], [1.78, 6.45, 4.28], [10.98, 3.77, 8.59], [6.27, 1.64, 5.13], [5.13, 8.63, 9.3], [2.39, 0.0, 10.9]], "Sb": [[9.11, 6.24, 10.34], [6.53, 2.15, 9.52], [0.61, 5.36, 9.74], [3.16, 12.25, 13.13], [1.35, 2.17, 3.96], [6.17, 5.86, 13.19], [5.73, 9.57, 12.38], [4.3, 2.49, 6.34]], "Te": [[4.26, 11.8, 3.12], [5.82, 12.96, 6.48], [0.03, 4.0, 5.95], [13.23, 0.19, 6.21], [1.17, 1.55, 7.81], [11.88, 3.14, 12.55], [14.02, 2.26, 10.03], [9.68, 11.83, 0.27], [4.96, 7.31, 7.11], [7.85, 11.69, 10.84], [1.57, 13.39, 8.85], [13.41, 10.26, 8.03], [10.62, 14.02, 5.2], [3.99, 0.65, 14.45], [9.84, 12.48, 7.34], [0.93, 12.57, 2.54], [1.28, 0.39, 1.09], [12.37, 8.53, 3.29], [5.77, 0.94, 2.08], [10.1, 5.13, 6.8], [12.09, 12.47, 1.4], [11.65, 1.32, 2.02], [11.31, 3.97, 2.79], [10.03, 7.91, 2.03], [11.73, 11.18, 3.94], [10.43, 0.21, 10.78], [6.93, 0.17, 13.41], [13.37, 12.66, 12.51], [7.91, 8.81, 4.7], [4.19, 10.9, 5.71], [1.48, 8.97, 2.42], [0.07, 5.25, 2.96], [1.01, 6.25, 0.29], [3.73, 3.45, 10.82], [10.74, 9.98, 6.68], [4.24, 8.68, 2.25], [13.14, 13.85, 9.84]]}}, "density": {"method": "The volume that VASP's r²SCAN+rVV10 gave after the learned potential's quench.", "known_error": "It was about 4% under the measured density in 32 chalcogenide glasses and films.", "g_per_cm3": 4.21}, "thermal_conductivity": {"method": "Calculated by the harmonic theory of Allen and Feldman, in r²SCAN+rVV10 without spin, by our plane-wave PAW DFT code. That relaxed the cell's atoms again at its volume, to 0.003 eV/Å, and found its force constants by perturbation theory, at 300 eV and Γ. They were interpolated to 4×4×4 wavevectors. The long-ranged forces of the Born charges are left out in this cell, where the filled and empty levels at that k-point, which may be a defect's, lie within 0.5 eV, and the levels there are smeared by 0.05 eV. A mode's diffusivity sums its couplings to the others by the heat flux, and we gave that sum's delta function a Gaussian's standard deviation of 0.4 meV, which is four spacings of the lower half of the modes. The modes have Bose–Einstein statistics, and the structure is frozen at every temperature. Anharmonicity, the long free paths of sound waves, any electrons' heat and a film's interfaces are left out.", "known_error": "It usually reads low, and it failed its check on changes. For about 35 chalcogenide glasses and films at room temperature, it gave a median of about 0.75 of the measured value, and 0.6 to 1.15 for eight in ten. Most bulk selenides read about 0.7, as did Ge₂Sb₂Te₅, the best-measured film, while one laboratory's films and two Te-rich glasses mostly read high. It followed the changes among bulk Ge–Ga–Se glasses, but among like tellurides it did worse than assuming none. Other temperatures are unchecked, and many such glasses soften or crystallise below 600 K.", "cautions": ["Some of these results are doubtful; see the notes after them."], "at_300_k_w_per_m_k": 0.164, "along_x_y_and_z_at_300_k_w_per_m_k": [0.165, 0.179, 0.146], "by_temperature_w_per_m_k": {"100 K": 0.149, "150 K": 0.157, "200 K": 0.161, "250 K": 0.162, "300 K": 0.164, "400 K": 0.165, "500 K": 0.165, "600 K": 0.165}, "notes_on_the_results": {"cautions": ["In this cell, some interpolated modes away from Γ are imaginary, and are left out."]}}, "run_times": ["r²SCAN+rVV10 relaxation, perturbation theory and Allen–Feldman sums in our DFT code (100 atoms): 719 s on 16 vCPUs (AMD EPYC)."]}